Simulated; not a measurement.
{"formula": "V14Cr", "space_group": "P4_2/mnm", "property": "magnetic ground state among collinear orders", "method": {"name": "r²SCAN", "program": "dft", "known_error": "On metals of V to Ni other than oxides and halides in our tests, it told rightly whether a magnet has a net moment or is an antiferromagnet in 82 of 96, made strong magnets' net moments 14% too large on average, and gave moments to 13 of 22 that have no magnetic order. Its competing phases and elements may have used any of our builds. Put on one zero, their energies agreed within 0.13 meV per atom in nine of ten, but about one magnetic run in fifty ended in another state."}, "notes": ["The moments are spins alone, and a site's is that within a sphere whose radius is about 0.4 of its atom's shortest bond.", "A label such as V1 counts that element's sites, in the structure's order.", "r²SCAN puts the magnetic metals Cr, Fe and Co too low in energy beside many of their compounds, so one that has been made can seem unstable, most of all where that element is among its competing phases.", "Plain r²SCAN's moments in the antiferromagnetic metals that we tested were about right where the measured ones are large, but 1 to 2 μB too high where those are about 2 μB or less. Plain r²SCAN also gives moments, small or large, to many metals that have no magnetic order."], "caution": "Some of these results are doubtful; see the notes after them.", "values": {"magnetic_order": "antiferromagnetic", "kind_of_order_is_decided_in_this_method": true, "net_moment_μB_per_formula_unit": 0.0, "site_moments_μB": {"V1": [0.79, -0.79], "V2": [0.28, -0.28], "V3": [0.64, -0.64], "Cr": [0.85, -0.85]}, "list_of_orders": [{"order": "the ground state's order (spins opposed in all of the V1–V3 pairs at 2.53 Å and all of the V3–V3 pairs at 2.94 Å)", "energy_meV_per_magnetic_atom": -8.0}, {"order": "spins opposed in all of the V3–V3 pairs at 2.94 Å (0.3 μB on only 2/5 of the V and no moment on Cr)", "energy_meV_per_magnetic_atom": -0.5}, {"order": "no moments", "energy_meV_per_magnetic_atom": 0}]}, "structure": {"cell": {"a": 9.211, "c": 4.76}, "sites": [["V", "4f", 0.3951, 0.3951, 0], ["V", "8i", 0.0665, 0.7416, 0], ["V", "8i", 0.1282, 0.4654, 0], ["V", "8j", 0.1807, 0.1807, 0.2514], ["Cr", "2a", 0, 0, 0]], "relaxed_in": "r²SCAN", "starting_structure": "a calculated one from the Open Quantum Materials Database"}, "ground_state": {"method": "r²SCAN", "program": "dft", "energy_above_hull_meV_per_atom": 38}, "notes_on_the_results": {"notes": ["By their coarse meshes of k-points, the list's energies can be several meV off.", "Spins are parallel out to 2.45 Å, and opposed in all of the V1–V3 pairs at 2.54 Å and in none of the V1–V1 pairs at 2.73 Å. That leaves out the V atoms with smaller moments. DFT often gives a metal weak moments that the real one lacks, so this one's may not be real.", "This is the lowest state found from 26 collinear starts. The list's distances and energies, per magnetic atom, are from rougher runs with fewer k-points, on the structure relaxed from parallel spins. With the two compared states relaxed and with the full k-points, this state lies 9.8 meV per magnetic atom below the state without moments. The atoms that count as magnetic here are 3/7 of the V and all of the Cr."]}}